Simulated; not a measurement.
{"formula": "NaBa2AmO6", "space_group": "Fm-3m", "property": "effective masses", "method": {"name": "r²SCAN without spin–orbit coupling or phonons, as the bare bands' conductivity masses, averaged over each edge's carriers at 300 K", "program": "The DFT code and BoltzTraP2 26.3.1"}, "notes": ["The distance to the next band is the least at one k-point, among the states within 0.1 eV of the edge.", "Values are capped at 50 mₑ. A heavier mass is only rough, and the interpolation's noise can make it far too light.", "In reality an actinide's 5f bands are much changed by spin–orbit coupling and by correlation, which are left out, so the figures for any edge that is made of them are only a rough guide.", "Coordinates of k are in the reciprocal axes of the conventional cell.", "The remaining notes are on the crystal's structure and ground state.", "Nearly all the compounds of Am from which the hull is built are copies of like elements' compounds, so a missing competing phase is likelier than usual.", "In our tests against measurement, r²SCAN bound trivalent americium too weakly, by about 0.8 eV for each Am atom, and tetravalent by 0.4. So it can make americium divalent where it really isn't.", "The gap in r²SCAN is typically 20 to 30% too narrow, by our tests."], "caution": "Some of these results are doubtful; see the notes after them.", "structure": {"cell": {"a": 8.483}, "sites": [["Na", "4a", 0, 0, 0], ["Ba", "8c", 0.25, 0.25, 0.25], ["Am", "4b", 0.5, 0.5, 0.5], ["O", "24e", 0.2674, 0, 0]], "relaxed_in": "r²SCAN", "starting_structure": "a guess, made by putting other elements into another crystal's structure, with its cell estimated from like compounds, by learned potentials and a fit to DFT's volumes"}, "values": {"electron_mass_mₑ": 21, "electron_density_of_states_mass_mₑ": "over 50", "conduction_bottom_at": "L", "distance_to_the_next_conduction_band_eV": 0.0, "hole_mass_mₑ": "over 50", "hole_density_of_states_mass_mₑ": "over 50", "valence_top_at": "W", "distance_to_the_next_valence_band_eV": 0.73}, "ground_state": {"method": "r²SCAN", "program": "dft", "energy_above_hull_meV_per_atom": 10, "magnetic_order": "none"}, "notes_on_the_results": {"notes": ["The conduction band comes within 0.02 eV of its bottom at a point near k = (0.52, 0.52, 0.05) too.", "Electrons, whose edge lies at L: 21.3 mₑ in all directions. Their band comes within 0.02 eV of that edge at a point near k = (0.52, 0.52, 0.05), where the gap counts as direct. Their density-of-states mass, with all bands and valleys, is 51 mₑ. Two bands meet at the edge, to within 5 meV.", "The valence band comes within 0.02 eV of its top at a point near k = (0.52, 0.52, 0.05) too.", "Holes, whose edge lies at W: 1800 mₑ in all directions. Their band comes within 0.02 eV of that edge at a point near k = (0.52, 0.52, 0.05), where the gap counts as direct. Their density-of-states mass, with all bands and valleys, is 58 mₑ. At the edge's own wavevector, the next band lies 0.77 eV lower. Among the states within 0.1 eV of the edge, that vertical distance falls to about 0.73 eV.", "With spin–orbit coupling the conduction bottom is at X, so the electrons' masses may differ from these.", "With spin–orbit coupling the valence top is at Γ, so the holes' masses may differ from these.", "The gap of these bands, 1.63 eV, is well under HSE06's with spin–orbit coupling, 3.40, so their edges may be other states than the real ones, or have other shapes."], "on_the_method": {"known_error": "We have no test on bands as narrow as its electrons' and holes', whose masses depend strongly on the functional, and whose real carriers often hop as small polarons."}}, "run_times": {"this_property": ["r²SCAN single point with band energies, 3 runs (10 atoms, 4×4×4 k-mesh): from 9 s (bands at 20 k-points) to 29 s (bands at 117 k-points) on 4 vCPUs (Intel Xeon), summing to 47 s.", "r²SCAN single point with band energies, 2 runs (10 atoms, 4×4×4 k-mesh, bands at 320 k-points): 6 s each on 16 vCPUs (AMD EPYC).", "BoltzTraP2, band interpolation and Boltzmann transport (10 atoms, 4 bands, 101 irreducible k-points): 5 s on 4 vCPUs (Intel Xeon).", "Together these used 6.7 vCPU-minutes."]}}